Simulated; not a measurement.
{"series": "NiAl(110) | 4 atomic planes of Ta(110) | another conductor", "what_changes": "that conductor, and with it the match of the lattices", "about": "These values are gathered from the members' own records, and the series may have further members that aren't given here. A pair of members is compared in the methods that have both. The methods disagree on it if two put it in opposite orders, each by more than any stated margin, and it's otherwise too close to tell if one is within that margin. Signs are counted likewise. A percentage is null where the mean size is within the margin. Agreement between methods doesn't show that they're right.", "quantities": [{"quantity": "the specific resistance at 300 K, in fΩ m²", "methods_and_checks": ["Landauer transmission at zero bias between perfect leads, by plane-wave DFT, with every method on one structure. The value is 1/G − (1/G₁ + 1/G₂)/2, where G₁ and G₂ are the ballistic conductances of the two leads alone. This method missed its lab check. On sharp joins of 27 pairs of elemental metals, the main method differed from the resistances measured in cold, mostly sputtered multilayers by a factor of 1.8 on average, with 16 too high, and several off by over threefold. A magnet counted by a quarter of the sum of its two spins' resistances. Without the 4 pairs that mix most in those samples the mean factor was 1.6. Where two pairs' measurements differ by over 75%, it ordered them rightly 83% of the time. Through a layer of h-BN it was many orders of magnitude under the one measurement, whose transferred sheet may not have been in clean contact. We found no usable measurement for a conducting liner, a residue or a compound's join."], "members": [{"member": "Mo(110)", "note": "6:6:4 cells of Mo:Ta:NiAl, with their closest rows 0° and 16° apart and strains of up to 2.4%. The Ta is partly rebuilt, with its atoms 0.3 Å from its crystal's sites on average, and up to 1.3 Å.", "r²SCAN": 2.42, "PBEsol": 2.34, "LAK": 2.6}, {"member": "NiAl(110)", "note": "4:6:4 cells of NiAl:Ta:NiAl, with their closest rows 16° apart and strains of up to 0.0%.", "r²SCAN": 1.96, "PBEsol": 1.85, "LAK": 2.12}, {"member": "Ru(0001)", "note": "15:12:8 cells of Ru:Ta:NiAl, with their closest rows 4° apart and strains of up to 2.5%.", "r²SCAN": 2.05, "PBEsol": 1.97, "LAK": 2.2}], "agreement": {"margin": 0.02, "all methods": {"on_each_member's_sign": {"agree": 3, "disagree": 0}, "on_each_pair's_order": {"agree": 3, "disagree": 0}}, "PBEsol against r²SCAN": {"on_each_member's_sign": {"agree": 3, "disagree": 0}, "on_each_pair's_order": {"agree": 3, "disagree": 0}, "mean_difference": -0.09, "mean_absolute_difference_as_percent_of_the_mean_size": 4.2, "mean_absolute_difference_in_changes_between_members_as_percent_of_their_mean_size": 6.5}, "LAK against r²SCAN": {"on_each_member's_sign": {"agree": 3, "disagree": 0}, "on_each_pair's_order": {"agree": 3, "disagree": 0}, "mean_difference": 0.163, "mean_absolute_difference_as_percent_of_the_mean_size": 7.6, "mean_absolute_difference_in_changes_between_members_as_percent_of_their_mean_size": 6.5}}}, {"quantity": "the work of adhesion (the least, where several interfaces were parted), in J/m²", "methods_and_checks": ["Plane-wave DFT, at 0 K, with the other methods as single points. Works of adhesion missed our lab check, on 12 similar pairs, nearly all with Cu. Clean cells at 0 K differed from the measurements, most of which were made hot, by 99% of their size on average (10 too high)."], "members": [{"member": "Mo(110)", "note": "6:6:4 cells of Mo:Ta:NiAl, with their closest rows 0° and 16° apart and strains of up to 2.4%. The Ta is partly rebuilt, with its atoms 0.3 Å from its crystal's sites on average, and up to 1.3 Å.", "r²SCAN": 3.71, "PBEsol": 3.74, "RPBE": 3.1}, {"member": "NiAl(110)", "note": "4:6:4 cells of NiAl:Ta:NiAl, with their closest rows 16° apart and strains of up to 0.0%.", "r²SCAN": 3.85, "PBEsol": 3.89, "RPBE": 3.24}, {"member": "Ru(0001)", "note": "15:12:8 cells of Ru:Ta:NiAl, with their closest rows 4° apart and strains of up to 2.5%.", "r²SCAN": 3.62, "PBEsol": 3.68, "RPBE": 3.02}], "agreement": {"margin": 0.05, "all methods": {"on_each_member's_sign": {"agree": 3, "disagree": 0}, "on_each_pair's_order": {"agree": 3, "disagree": 0}}, "PBEsol against r²SCAN": {"on_each_member's_sign": {"agree": 3, "disagree": 0}, "on_each_pair's_order": {"agree": 3, "disagree": 0}, "mean_difference": 0.0433, "mean_absolute_difference_as_percent_of_the_mean_size": 1.2, "mean_absolute_difference_in_changes_between_members_as_percent_of_their_mean_size": 13.0}, "RPBE against r²SCAN": {"on_each_member's_sign": {"agree": 3, "disagree": 0}, "on_each_pair's_order": {"agree": 3, "disagree": 0}, "mean_difference": -0.607, "mean_absolute_difference_as_percent_of_the_mean_size": 16.3, "mean_absolute_difference_in_changes_between_members_as_percent_of_their_mean_size": 4.3}}}]}